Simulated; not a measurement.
{"formula": "Ba3CaTi2O8", "space_group": "P-3m1", "property": "band gap under pressure", "method": {"name": "r²SCAN, from cells of slightly less and more volume with the shape and atoms relaxed, at 0 K", "program": "dft", "known_error": "In our tests of r²SCAN on nine mostly stiff crystals without moments, the gap's dE/d ln V was on average 1.0 eV from the measured one and its dE/dP 7 meV per GPa, though a soft crystal's error per GPa can be many times that."}, "notes": ["The remaining notes are on the crystal's structure and ground state.", "In a wide-gap oxide of Ti, V, Nb, Ta, Mo or W, the gap in r²SCAN is typically 0 to 15% below the measured edge of absorption, by our tests."], "caution": "Some of these results are doubtful; see the notes after them.", "values": {"gap_slope_with_pressure_meV_per_GPa": 36.1, "gap_slope_with_log_volume_eV": -2.8, "least_direct_gap_slope_with_log_volume_eV": null, "hydrostatic_bulk_modulus_GPa": 77.5}, "structure": {"cell": {"a": 5.973, "c": 7.56}, "sites": [["Ba", "1a", 0, 0, 0], ["Ba", "2d", "1/3", "2/3", 0.3462], ["Ca", "1b", 0, 0, 0.5], ["Ti", "2d", "1/3", "2/3", 0.79], ["O", "2d", "1/3", "2/3", 0.0252], ["O", "6i", 0.1717, 0.8283, 0.6937]], "relaxed_in": "r²SCAN", "starting_structure": "a calculated one from the Alexandria database"}, "ground_state": {"method": "r²SCAN", "program": "dft", "energy_above_hull_meV_per_atom": 9, "band_gap_eV": 5.06, "magnetic_order": "none"}, "notes_on_the_results": {"notes": ["With 2% less and more volume (steps of 0.02 in ln V), and the shape and atoms relaxed, the pressure changes by +1.61 and −1.49 GPa, which is a bulk modulus of 77.5 GPa. Each 1% of volume changes a by 0.39% and c by 0.22%.", "The r²SCAN gap changes by +52 meV when squeezed and by −60 meV when stretched, so dE/d ln V is −2.80 eV and dE/dP is 36.1 meV per GPa.", "The least direct gap changes by +49 meV when squeezed and by −60 meV when stretched. Those make no single slope. The squeezed side alone gives a dE/d ln V of −2.45 eV and the stretched side −2.99, and neither counts as a result."]}, "run_times": {"this_property": ["r²SCAN relaxation in a fixed cell, 5 runs (14 atoms, 240 k-points): from 8 s (3 steps) to 21 s (6 steps) on 16 vCPUs (AMD EPYC), summing to 64 s.", "r²SCAN single point with band energies, 3 runs (14 atoms, bands at 35 k-points): from 8 s (48 k-points) to 8 s (36 k-points) on 4 vCPUs (AMD EPYC), summing to 24 s.", "Together these used 19 vCPU-minutes."]}}